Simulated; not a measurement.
{"formula": "EuGe(PO4)2", "space_group": "C2/m", "property": "band gap", "method": {"name": "HSE06, without phonons or spin–orbit coupling", "program": "our DFT code", "known_error": "In our tests on three rock-salt chalcogenides of divalent europium, HSE06's gap was 1 to 1.5 eV narrower than the measured one, and we have no test on its other compounds."}, "notes": ["The least direct gap is taken within one spin.", "With divalent europium this gap depends on the code: VASP's is usually about 0.3 eV narrower than our DFT code's.", "HSE06 with spin–orbit coupling isn't set up here for magnets.", "Coordinates of k are in the reciprocal axes of the conventional cell.", "The remaining notes are on the crystal's structure and ground state.", "r²SCAN can make the volume of a compound of divalent Eu 5% too small.", "r²SCAN puts europium's filled 4f states too high, so the real gap may be much wider than r²SCAN's.", "r²SCAN can choose the wrong magnetic order, or give one to a crystal that really has none."], "caution": "The crystal's structure or ground state is in some doubt; see the notes after the results.", "structure": {"cell": {"a": 7.852, "b": 5.09, "c": 7.35, "beta": 94.34}, "sites": [["Eu", "2a", 0, 0, 0], ["Ge", "2c", 0, 0, 0.5], ["P", "4i", 0.3681, 0, 0.7071], ["O", "4i", 0.2319, 0, 0.5481], ["O", "4i", 0.3091, 0, 0.8976], ["O", "8j", 0.0182, 0.252, 0.3129]], "relaxed_in": "r²SCAN", "starting_structure": "a calculated one, made by putting other elements into a structure from the Materials Project or the Crystallography Open Database and relaxing it with the learned potential PET-OMat"}, "values": {"band_gap_eV": 2.74, "gap_type": "indirect, but nearly direct", "valence_top_at": "zone-boundary point k = (0.5, 0.5, −0.5)", "conduction_bottom_at": "Γ", "least_direct_gap_eV": 2.77, "least_direct_gap_at": "Γ", "band_gap_with_spin_orbit_eV": null}, "ground_state": {"method": "r²SCAN", "program": "our DFT code", "energy_above_hull_meV_per_atom": 17, "band_gap_eV": 0.45, "magnetic_order": "ferromagnetic", "kind_of_order_is_decided_in_this_method": false}, "notes_on_the_results": {"notes": ["Both edges belong to the majority spin.", "The remaining notes are on the crystal's structure and ground state.", "Going by its formulas, the lowest mixture of competing phases holds more trivalent Eu than the crystal does. r²SCAN binds that ion too weakly, and so puts the crystal too low against that mixture.", "The magnetic order is undecided, since the lowest states are too close to rank with confidence.", "The gap depends on the order: in r²SCAN and on the same k-points, another state, with opposed spins and no net moment, has a gap that is 0.05 eV wider."]}, "run_times": {"this_property": ["Our DFT code, HSE06 single point with band energies (12 atoms, 48 k-points, bands at 5 k-points, spin-polarised): 35 s on 16 vCPUs (Intel Xeon)."]}}